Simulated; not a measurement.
{"formula": "ZrTe1.481Se0.519", "space_group": "P-3m1", "property": "random alloy", "of": {"alloy": "Zr(Te1-xSex)2", "x": 0.259}, "method": {"name": "r²SCAN+rVV10 on a special quasirandom cell of 81 atoms, at 0 K and without the entropy of mixing", "program": "The DFT code, and icet 4.0 for the arrangement", "known_error": "We have no test on such alloys, and in our tests on eight alloys of two metals, the mixing energy missed the measured or fitted one by 17 meV per atom on average, and by 48 in Cu–Au."}, "notes": ["Those differ slightly, which adds to the error of any difference between the runs, and can by itself fail a check.", "Neither end member was found to have moments, and the cell was calculated without spin.", "The distances are means over each shared site's 3 nearest atoms.", "The formation energy is relative to ω-Zr (lower in r²SCAN+rVV10 than its usual form), trigonal Se and trigonal Te.", "Our list of phases has no other structure of this formula, so none was compared."], "values": {"mixing_energy_meV_per_atom": 8.2, "interaction_parameter_eV_per_shared_site": 0.064, "formation_energy_eV_per_atom": -1.182, "density_g_per_cm3": 5.95, "volume_Å3_per_atom": 29.9, "volume_above_vegards_law_percent": 1.4, "mean_nearest_neighbour_distances_Å": {"Zr–Te": 2.91, "Zr–Se": 2.69}}, "structure": {"cell": {"a": 3.943, "c": 6.662}, "sites": [["Zr", "1a", 0, 0, 0], [{"Te": 0.741, "Se": 0.259}, "2d", "1/3", "2/3", 0.2571]], "relaxed_in": "r²SCAN+rVV10", "starting_structure": "one between the relaxed ZrTe2 and ZrSe2, both begun in the structure of ZrTe2, which is a calculated one from the Materials Project"}, "ground_state": {"method": "r²SCAN+rVV10", "program": "dft", "energy_above_hull_meV_per_atom": 8}, "notes_on_the_results": {"notes": ["The cell has no gap in r²SCAN+rVV10, so HSE06 wasn't run.", "The mixing energy takes the end members on the cell's own k-points, and would be 8.3 meV per atom with them on their usual meshes. In our tests on small cells of metals, the k-points left errors of up to 4 meV per atom in the mixing energy.", "The structure is the supercell's average, in ZrTe2's symmetry, and the atoms lie up to 0.24 Å from its sites. A learned potential took the relaxation's first steps, and DFT finished it."]}, "run_times": {"this_property": ["r²SCAN+rVV10 single point, 10 runs (3 atoms): from 5 s (144 k-points, spin-polarised) to 32 s (1,296 k-points) on 4 vCPUs, summing to 1.9 min.", "r²SCAN+rVV10 single point (81 atoms, 48 k-points): 4.7 min on 16 vCPUs (AMD EPYC).", "r²SCAN+rVV10 relaxation, 3 runs (3 atoms): from 7 s (576 k-points, 2 steps) to 19 s (450 k-points, 7 steps) on 4 vCPUs, summing to 35 s.", "r²SCAN+rVV10 relaxation, 2 runs (6 steps): 9 s (3 atoms, 2,890 k-points) and 2.8 min (81 atoms, 2×2×2 k-mesh) on 16 vCPUs (AMD EPYC).", "r²SCAN+rVV10 single point with band energies, 7 runs (3 atoms): from 4 s (27 k-points, bands at 4 k-points) to 11 s (576 k-points, bands at 943 k-points) on 4 vCPUs, summing to 53 s.", "r²SCAN+rVV10 single point with density of states (3 atoms, 1,944 k-points): 8 s on 4 vCPUs (AMD EPYC 9R45).", "r²SCAN+rVV10+SOC single point with density of states (3 atoms, 1,944 k-points): 8 s on 16 vCPUs (AMD EPYC).", "r²SCAN+rVV10+SOC single point with band energies, 2 runs (3 atoms): 7 s (27 k-points, bands at 4 k-points) and 45 s (1,944 k-points, bands at 9 k-points) on 4 vCPUs.", "The learned potential PET-MAD, first guess at the structure, which DFT may not use (3 atoms): 15 s on 4 vCPUs (AMD EPYC).", "The learned potential PET-MAD, relaxations of the shaken end members, with the choice of their supercell (81 atoms): 50 s on 4 vCPUs (AMD EPYC).", "HSE06 single point with band energies (3 atoms, 196 k-points, bands at 4 k-points): 28 s on 16 vCPUs (AMD EPYC).", "HSE06 single point with band energies, 2 runs (3 atoms, bands at 4 k-points): 12 s (240 k-points) and 12 s (27 k-points) on 16 vCPUs (AMD EPYC).", "icet and the learned potential PET-MAD, search for a special quasirandom structure, and its relaxation to start DFT from (81 atoms): 29 s on 4 vCPUs (Intel Xeon).", "Together these used 2.7 vCPU-hours.", "Of these, the runs added for a random alloy's supercell (methods run: r²SCAN+rVV10, a learned potential, HSE06, r²SCAN+rVV10+SOC) used 2.6 vCPU-hours.", "A calculation may also rest on runs that weren't added for it.", "Its runs, timed or not, include those on its pure end members."]}}